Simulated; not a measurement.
{"film": "amorphous In–Ga–Zn oxide (In:Ga:Zn = 2:3:1)", "defect": "one added H", "method": "Plane-wave PAW DFT in VASP 6.6.1, with the potentials In_d, Ga_d_GW, Zn, O and H, at 450 eV, in a periodic amorphous cell of about 72 metal atoms, made self-consistent at the one k-point (¼, ¼, ¼). Each run begins with a rough one in PBEsol, which in a charged cell gives a BRMIX warning, as it starts from neutral atoms. Every run is a single point at a structure that r²SCAN relaxed in our DFT code, in a cell that a learned potential had quenched. A defect's structure is a minimum from a search about one site. It needn't be the lowest there, nor its charge the stable one. The cell has one defect for about 100 O, and a uniform background cancels any charge. Its O are matched to the perfect film's by the least movement, which also names any vacant site, and a distance from the defect is from the nearest of that site and its H. r²SCAN and LAK are meta-GGAs, and HSE06 is a screened hybrid. A shift is a core electron's binding energy, as XPS sees it, less its element's mean in the perfect cell. An initial-state shift has no hole, and is that of the depth of r²SCAN's 1s level, for the metals too. A shift with the hole comes from the cost in total energy of taking an electron from one atom's O 1s, In 3d, Ga 2p or Zn 2p shell and out of the cell, while the valence electrons relax, without spin, and the atoms and the other core electrons are held. That cost less the 1s level's depth is set against its mean over eight O, or two atoms of that metal, drawn at random from the perfect cell, and the difference is added to the initial-state shift. A defect's cell is aligned with the perfect one on the levels of the half of the atoms that lie furthest from the defect. The atoms described are any hydroxyl's O, the nearest metal to any H on metal and, where electrons are trapped, the nearby metal or pair of metals whose spheres gain most s electrons in r²SCAN. Beside an H, those must also match the metals that hold the electrons in our DFT code. If that leaves no O or no metal, the most changed one is added, which is that within 4 Å whose 1s level the defect moves most, up or down. In, Ga and Zn count as bonded to O within 2.65, 2.35 and 2.5 Å, and to H within 2.45, 2.2 and 2.25, and H to O within 1.3.", "film's_making": "The film is modelled by 8 cubic, periodic and stoichiometric cells of 174 atoms, with no surface and no hydrogen of their own. A learned potential cooled each from a melt, at 10 K/ps from 1,900 to 700 K, at no pressure. r²SCAN relaxed the cells to zero pressure, though a cube keeps a shear stress of about 1 GPa, and aged them: it put a vacancy (neutral, and +2) or a proton at each O, or a hydride beside each metal atom, relaxed, undid that and relaxed again, and kept any form that was over 0.04 eV lower with no O–O or metal–metal bond. A wider search can still find lower ones. A sputtered or ALD film isn't made so, and its structure may differ.", "known_errors": "An initial-state shift can have the wrong sign beside a defect: in our first 450 or so defects, r²SCAN's hole added 0.4 to 1.0 eV at a hydroxyl, and took 0.3 to 1.0 eV from a metal with trapped electrons, 0.2 ± 0.1 from a hydride's metal and 0.1 ± 0.2 from an O beside a vacancy. Beside a charged defect that was alone, with no free carriers, the shifts would be roughly 0.2 eV higher for each positive charge and lower for each negative one, which can be 100% of them, and that isn't added. The few drawn atoms leave the zero of the shifts with a hole unsure by about 0.04 eV, or 8% of a shift of 0.5 eV. In five defects' cells, a cutoff of 600 eV or four k-points moved r²SCAN's shifts by at most 0.01 eV, or 2% of their mean size. Between gases, such shifts were within about 5% of those of PySCF with all electrons, though each metal had only two or three gases. No larger cell was tried, and no second code has repeated a film.", "lab_check": "Against hydroxyls' measured O 1s shifts in eight crystalline hydroxides and oxyhydroxides, r²SCAN's were 14% (0.16 eV) off on average, mostly too small, which passes our bar of 25%. LAK's and HSE06's were 12% off. In amorphous InGaZnO₄, ZnGa₂O₄ and ZnAl₂O₄, seven separations of O 1s from a metal's line, less the same in that metal's own oxide, were 92% (0.23 eV) off in r²SCAN, which misses that bar, though the sources themselves scatter by 0.1 to 0.3 eV. The shifts of metal–metal bonds in GaSe and InSe had the right sign and were 33% too small, but are too few for a test. No shift at a vacancy or a hydride was checked.", "series": "XPS shifts: added H atoms in amorphous In–Ga–Zn oxide (In:Ga:Zn = 2:3:1)", "cell": {"name": "cell 7, site 124", "atoms_with_no_defect": "In24 Ga36 Zn12 O102", "side_Å": 12.98, "film's_density_g/cm³": 5.81}, "charge": "−1", "hydrogen_is": "H on metal", "atoms_within_4_Å_of_the_defect_or_described_below,_by_their_numbers_in_this_cell,_xyz_in_Å": "H 174: 0.00 0.00 0.00; In 19: -0.93 -1.59 0.27; In 5: 0.41 1.81 0.61; O 137: 2.09 0.44 1.06; O 124: -1.82 -0.99 -1.52; O 145: -1.58 2.07 -0.24; O 149: -2.14 -0.50 1.59; Ga 27: -2.16 0.82 -1.46; O 111: 0.71 -2.39 1.25; O 134: 1.34 2.24 -1.28; O 172: 2.25 -1.48 -1.46; In 7: 2.90 0.50 -0.93; Zn 67: -1.14 0.39 2.94; In 22: 1.88 -1.18 2.44; O 103: -0.81 2.22 2.44; O 146: -1.38 1.50 -3.02; O 77: 0.73 0.08 3.58; Ga 24: 1.31 -1.99 -2.93; O 162: 1.09 -0.29 -3.63; O 141: 1.71 2.94 1.91; O 173: -2.00 -3.31 0.65; O 127: -0.13 -3.08 -2.46", "about_this_form": ["This form came from a search for H on metal, which usually isn't the lowest at this charge: in r²SCAN a hydroxyl beside a metal–metal bond is often lower.", "The film doesn't go back once this defect is undone, so its changes include a lasting rearrangement."], "atoms": [{"line": "O 1s of atom 172", "is": "the most changed O within 4 Å", "neighbours_(and_how_many_O_each_metal_has)": "Ga at 1.82 Å (4 O), In at 2.13 Å (5 O), In at 2.15 Å (6 O)", "from_the_defect_Å": 3.06, "in_the_perfect_film": "Ga at 1.92 Å (4 O), Ga at 2.15 Å (5 O), In at 2.17 Å (5 O), In at 2.26 Å (6 O)", "moved_from_there_Å": 0.91, "initial-state_shift_in_r²SCAN_eV": -0.24, "of_which_the_change_from_the_perfect_film_eV": -0.84, "shift_with_the_hole_eV": {"r²SCAN": -0.28, "LAK": -0.26, "HSE06": -0.28}}, {"line": "In 3d of atom 19", "is": "the nearest metal to an H on metal", "neighbours": "O at 2.06, 2.07, 2.09 and 2.09 Å; H at 1.86 Å; nearest metal Ga at 3.21 Å", "from_the_defect_Å": 1.86, "in_the_perfect_film": "O at 2.07, 2.07, 2.09, 2.11 and 2.33 Å; nearest metal Ga at 3.26 Å", "moved_from_there_Å": 0.13, "initial-state_shift_in_r²SCAN_eV": -0.33, "of_which_the_change_from_the_perfect_film_eV": -0.25, "shift_with_the_hole_eV": {"r²SCAN": -0.41, "LAK": -0.47, "HSE06": -0.4}}], "other_atoms_within_4_Å": {"columns": "the atom (and its neighbours), its distance from the defect in Å, its initial-state shift in r²SCAN, and the change in that from the perfect film, in eV", "rows": ["In 5 (5 O and 1 H, was 5 O) 1.96 0.03 0.07", "O 137 (In4) 2.39 -0.33 -0.39", "O 124 (InGa2) 2.57 0.13 -0.26", "O 145 (In2Ga) 2.62 -0.15 -0.22", "O 149 (InGaZn) 2.71 -0.35 -0.18", "Ga 27 (4 O) 2.73 0.06 -0.03", "O 111 (In2Ga) 2.79 -0.09 -0.06", "O 134 (In3Zn) 2.91 -0.06 -0.13", "In 7 (6 O) 3.09 -0.28 -0.95", "Zn 67 (4 O) 3.18 0.07 0.13", "In 22 (5 O, was 6 O) 3.30 0.00 -0.23", "O 103 (In3Zn) 3.40 -0.02 -0.08", "O 146 (InGa2Zn) 3.65 0.52 0.02", "O 77 (In2Zn) 3.65 -0.06 0.07", "Ga 24 (4 O) 3.78 -0.03 -0.36", "O 162 (InGa2) 3.80 0.21 -0.12", "O 141 (In3Zn) 3.90 -0.20 -0.30", "O 173 (In2Ga) 3.92 -0.31 0.06", "O 127 (Ga3) 3.94 0.33 -0.21"]}, "initial-state_shifts_in_r²SCAN_of_the_cell's_102_O": {"mean_change_from_the_perfect_film_of_the_14_within_4_Å_eV": -0.19, "greatest_eV": {"here": 0.76, "at_the_same_sites_in_the_perfect_film": 0.7}, "number_over_+0.8_eV": {"here": 0, "at_the_same_sites_in_the_perfect_film": 0}}, "rough_addition_to_the_shifts_beside_the_defect_if_it_were_alone,_with_no_background_or_free_carriers,_as_a_point_charge_in_the_film's_calculated_static_permittivity_eV": -0.2, "mean_seconds_for_one_hole_on_16_vCPUs,_with_the_last_two_starting_from_r²SCAN's_orbitals": {"the start in PBEsol": 264, "r²SCAN": 440, "LAK": 566, "HSE06": 2768}, "run_times": ["r²SCAN ground state, with core levels and field gradients, in VASP, 2 runs (174 to 175 atoms): 748 to 1,232 s each on 16 vCPUs (AMD EPYC, Intel Xeon).", "single points with a core hole in r²SCAN, then LAK, then HSE06, in VASP, 2 runs (175 atoms): 4,001 to 4,080 s each on 16 vCPUs (AMD EPYC).", "LAK ground state, with core levels and field gradients, in VASP (175 atoms): 1,205 s on 16 vCPUs (Intel Xeon).", "HSE06 ground state, with core levels and field gradients, in VASP (175 atoms): 3,267 s on 16 vCPUs (Intel Xeon)."]}